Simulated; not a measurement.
{"formula": "TlPbMnCl6", "space_group": "P1", "property": "magnetic ordering temperature, exchange couplings and magnons", "method": {"name": "r²SCAN+U+rVV10 (U = 1.7 eV on Mn) fit to collinear orders' energies, with a classical Monte Carlo", "program": "The DFT code and UppASD 6.0.2", "known_error": "On oxides and fluorides with a U it was mostly too low, and came within a quarter of the measured ordering temperature for 7 of 9 in our first test but only 1 of 11 in a second, where it gave 0.1 to 2 times the measured one, and it was far too high for a ferromagnetic iodide."}, "notes": ["The couplings are from the energies of collinear orders, with the relaxed crystal held. 17 runs were made, in cells of up to 36 atoms. The k-meshes have 20 to 40 points.", "The Curie–Weiss temperature is much rougher than an ordering temperature, and can have the wrong sign where couplings compete.", "A coupling's neighbours are the number of such pairs that an atom of its first site has, on average.", "With the same couplings, quantum spins S would have mean-field and Curie–Weiss temperatures (S + 1)/S times as large as these classical ones.", "With a U the couplings and magnons may still be too strong. Classical spins order too low, which can hide that in the temperature.", "The values leave out spin–orbit coupling.", "The remaining notes are on the crystal's structure and ground state.", "In our tests on five chlorides and bromides, the gap in r²SCAN with a U was up to 1.5 eV too narrow.", "r²SCAN+U+rVV10 can choose the wrong magnetic order, or give one to a crystal that really has none.", "With a U, an order of the d orbitals can distort a crystal far more than it really does."], "values": {"curie_temperature_K": 7.5, "mean_field_temperature_K": 13, "curie_weiss_temperature_K": 13, "model_keeps_the_order": true, "magnon_bandwidth_meV": 3.9, "spin_wave_stiffness_meV_Å2": 6.4, "exchange_stiffness_pJ_per_m": 0.04, "mean_spins_with_what_they_induce_μB": {"Mn": 4.0}, "chief_couplings": [{"pair": "Mn–Mn", "distance_Å": 5.62, "neighbours": 2, "J_meV": 0.06}, {"pair": "Mn–Mn", "distance_Å": 6.66, "neighbours": 2, "J_meV": -0.18}, {"pair": "Mn–Mn", "distance_Å": 6.93, "neighbours": 2, "J_meV": 0.94}, {"pair": "Mn–Mn", "distance_Å": 6.97, "neighbours": 2, "J_meV": 0.87}, {"pair": "Mn–Mn", "distance_Å": 8.68, "neighbours": 2, "J_meV": 0.06}, {"pair": "Mn–Mn", "distance_Å": 8.79, "neighbours": 2, "J_meV": -0.04}]}, "structure": {"cell": {"a": 5.622, "b": 6.657, "c": 6.931, "alpha": 61.7, "beta": 88.31, "gamma": 89.59}, "sites": [["Tl", "1a", 0, 0, 0], ["Pb", "1a", 0.3909, 0.3452, 0.2909], ["Mn", "1a", 0.2741, 0.6792, 0.6462], ["Cl", "1a", 0.0113, 0.456, 0.021], ["Cl", "1a", 0.0305, 0.5522, 0.4636], ["Cl", "1a", 0.0381, 0.0019, 0.5407], ["Cl", "1a", 0.4927, 0.3568, 0.744], ["Cl", "1a", 0.4968, 0.7865, 0.8561], ["Cl", "1a", 0.508, 0.9278, 0.2866]], "relaxed_in": "r²SCAN+U+rVV10 (U = 1.7 eV on Mn)", "starting_structure": "a calculated one from the Alexandria database"}, "ground_state": {"method": "r²SCAN+U+rVV10", "program": "dft", "energy_above_hull_meV_per_atom": 61, "magnetic_order": "ferromagnetic"}, "notes_on_the_results": {"notes": ["They are fitted to E = −Σ J e·e over pairs of unit vectors, so a positive J favours parallel spins. There are 7 couplings, out to 8.9 Å, which take in those of longer bonds. Of the couplings, 1 is too small to tell from none, and taken as none. The fit has no separate term for one bond within that reach, at 8.74 Å, so its coupling is either missing or taken in by others. The fit misses the energies by 0.01 meV per spin, where those energies span 3.9 meV per spin.", "All of one atom's couplings add up to: Mn +3.42 meV.", "In the model this order is stable against every small turn, so no spiral, canting or other order lies lower.", "The magnons are from linear spin-wave theory without anisotropy. Their stiffness is the geometric mean of three principal values that run from 1.1 to 33 meV Å².", "The remaining notes are on the crystal's structure and ground state.", "The crystal's relaxation began in space group C2 with 9 atoms in the primitive cell, and didn't keep that symmetry."]}, "run_times": {"this_property": ["r²SCAN+U+rVV10 single point, 17 runs (spin-polarised): from 16 s (18 atoms, 40 k-points) to 1.8 min (36 atoms, 36 k-points) on 16 vCPUs, summing to 14 min.", "UppASD, classical Heisenberg Monte Carlo temperature scan with the model's ground state and spin waves (2 spins and 12 couplings per cell, supercells of some thousands of spins): 21 s on 16 vCPUs (AMD EPYC).", "Together these used 3.9 vCPU-hours."]}}